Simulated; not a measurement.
{"formula": "Ga(NH3)F3", "space_group": "Aem2", "property": "infrared spectrum", "method": {"name": "r²SCAN+rVV10, from the harmonic vibrations at Γ and the Born charges, with the response to a field in r²SCAN", "program": "dft", "known_error": "In our tests of r²SCAN on 200 measured infrared and Raman lines of 41 crystals, half of the frequencies were within 1.6% and nine in ten within 7%, soft ones worst, but no intensity was compared with a measurement."}, "notes": ["By symmetry, the optical modes are 9A2, seen in Raman spectra alone; and 12A1 + 14B1 + 10B2, seen in both Raman and infrared spectra.", "Only a few kinds of bond are examined in naming a mode's motion, so it may also stretch others.", "The lines are at their harmonic, transverse frequencies, and a negative one is imaginary. Stability away from Γ wasn't calculated. Intensities are areas, averaged over directions and for a mole of the formula as it's written. A relative one has the largest as 100, and is null where symmetry forbids the line. Brackets give the direction of the field that is absorbed. Only the main shares of the kinetic energy are given.", "Harmonic stretches of bonds to H lie several per cent above the real ones.", "The remaining notes are on the crystal's structure and ground state.", "The gap in r²SCAN+rVV10 is typically 20 to 30% too narrow, by our tests."], "caution": "Some of these results are doubtful; see the notes after them.", "structure": {"cell": {"a": 5.416, "b": 5.428, "c": 9.566}, "sites": [["Ga", "4c", 0.2514, 0.25, 0], ["N", "4c", 0.2022, 0.25, 0.2038], ["H", "4c", 0.0198, 0.25, 0.2319], ["H", "8d", 0.2813, 0.0981, 0.2481], ["F", "4a", 0, 0, 0.4765], ["F", "4b", 0.5, 0, 0.0175], ["F", "4c", 0.2951, 0.25, 0.8087]], "relaxed_in": "r²SCAN+rVV10", "starting_structure": "a measured one from the Crystallography Open Database"}, "values": {"infrared_active_lines": 36, "strongest_line_cm-1": null, "as_calculated_for_the_unstable_structure": {"strongest_line_cm-1": 3452, "its_intensity_km_per_mol": 515, "total_intensity_km_per_mol": 2970, "highest_polar_longitudinal_frequency_cm-1": 3475, "lines": [{"frequency_cm-1": -57, "symmetry": "B2 (∥ b)", "relative_intensity": 0, "raman_active": true, "kinetic_energy": "F 100%"}, {"frequency_cm-1": 95, "symmetry": "A1 (∥ c)", "relative_intensity": 0, "raman_active": true, "kinetic_energy": "F 81%, N 15%"}, {"frequency_cm-1": 126, "symmetry": "A2", "relative_intensity": null, "raman_active": true, "kinetic_energy": "F 83%"}, {"frequency_cm-1": 152, "symmetry": "B1 (∥ a)", "relative_intensity": 0, "raman_active": true, "kinetic_energy": "F 58%, N 23%"}, {"frequency_cm-1": 155, "symmetry": "B2 (∥ b)", "relative_intensity": 0, "raman_active": true, "kinetic_energy": "F 49%, N 30%"}, {"frequency_cm-1": 156, "symmetry": "A2", "relative_intensity": null, "raman_active": true, "kinetic_energy": "H 35%, F 32%, N 32%"}, {"frequency_cm-1": 165, "symmetry": "B1 (∥ a)", "relative_intensity": 2, "raman_active": true, "kinetic_energy": "Ga 66%, F 18%"}, {"frequency_cm-1": 184, "symmetry": "B2 (∥ b)", "relative_intensity": 7, "raman_active": true, "kinetic_energy": "F 56%, Ga 28%"}, {"frequency_cm-1": 193, "symmetry": "A2", "relative_intensity": null, "raman_active": true, "kinetic_energy": "F 86%"}, {"frequency_cm-1": 195, "symmetry": "B1 (∥ a)", "relative_intensity": 19, "raman_active": true, "kinetic_energy": "F 55%, Ga 37%"}, {"frequency_cm-1": 223, "symmetry": "B2 (∥ b)", "relative_intensity": 38, "raman_active": true, "kinetic_energy": "F 58%, H 20%, N 15%"}, {"frequency_cm-1": 242, "symmetry": "A1 (∥ c)", "relative_intensity": 14, "raman_active": true, "kinetic_energy": "F 57%, Ga 39%"}, {"frequency_cm-1": 264, "symmetry": "A2", "relative_intensity": null, "raman_active": true, "kinetic_energy": "F 51%, Ga 32%, H 16%"}, {"frequency_cm-1": 267, "symmetry": "B1 (∥ a)", "relative_intensity": 6, "raman_active": true, "kinetic_energy": "F 85%"}, {"frequency_cm-1": 273, "symmetry": "A1 (∥ c)", "relative_intensity": 10, "raman_active": true, "kinetic_energy": "F 80%, Ga 15%"}, {"frequency_cm-1": 279, "symmetry": "B1 (∥ a)", "relative_intensity": 13, "raman_active": true, "kinetic_energy": "F 69%, N 23%"}, {"frequency_cm-1": 282, "symmetry": "A1 (∥ c)", "relative_intensity": 0, "raman_active": true, "kinetic_energy": "N 57%, F 22%, H 19%", "motion": "shifts NH₃ groups"}, {"frequency_cm-1": 312, "symmetry": "A2", "relative_intensity": null, "raman_active": true, "kinetic_energy": "Ga 57%, F 35%"}, {"frequency_cm-1": 321, "symmetry": "A1 (∥ c)", "relative_intensity": 4, "raman_active": true, "kinetic_energy": "Ga 66%, F 32%"}, {"frequency_cm-1": 336, "symmetry": "A2", "relative_intensity": null, "raman_active": true, "kinetic_energy": "H 55%, N 32%"}, {"frequency_cm-1": 359, "symmetry": "B2 (∥ b)", "relative_intensity": 0, "raman_active": true, "kinetic_energy": "H 84%", "motion": "turns NH₃ groups"}, {"frequency_cm-1": 415, "symmetry": "B2 (∥ b)", "relative_intensity": 0, "raman_active": true, "kinetic_energy": "F 99%", "motion": "stretches Ga–F"}, {"frequency_cm-1": 416, "symmetry": "B1 (∥ a)", "relative_intensity": 0, "raman_active": true, "kinetic_energy": "F 67%, N 26%", "motion": "stretches Ga–F"}, {"frequency_cm-1": 499, "symmetry": "A1 (∥ c)", "relative_intensity": 13, "raman_active": true, "kinetic_energy": "F 71%, N 24%", "motion": "stretches Ga–F"}, {"frequency_cm-1": 512, "symmetry": "B2 (∥ b)", "relative_intensity": 53, "raman_active": true, "kinetic_energy": "F 89%", "motion": "stretches Ga–F"}, {"frequency_cm-1": 513, "symmetry": "B1 (∥ a)", "relative_intensity": 50, "raman_active": true, "kinetic_energy": "F 87%", "motion": "stretches Ga–F"}, {"frequency_cm-1": 548, "symmetry": "B1 (∥ a)", "relative_intensity": 0, "raman_active": true, "kinetic_energy": "N 38%, F 27%, Ga 27%", "motion": "stretches Ga–N and Ga–F"}, {"frequency_cm-1": 551, "symmetry": "A1 (∥ c)", "relative_intensity": 14, "raman_active": true, "kinetic_energy": "N 47%, Ga 26%, F 16%", "motion": "shifts NH₃ groups"}, {"frequency_cm-1": 618, "symmetry": "B1 (∥ a)", "relative_intensity": 1, "raman_active": true, "kinetic_energy": "F 93%", "motion": "stretches Ga–F"}, {"frequency_cm-1": 796, "symmetry": "B2 (∥ b)", "relative_intensity": 14, "raman_active": true, "kinetic_energy": "H 83%, N 15%", "motion": "turns NH₃ groups"}, {"frequency_cm-1": 808, "symmetry": "B1 (∥ a)", "relative_intensity": 10, "raman_active": true, "kinetic_energy": "H 83%", "motion": "turns NH₃ groups"}, {"frequency_cm-1": 820, "symmetry": "A1 (∥ c)", "relative_intensity": 0, "raman_active": true, "kinetic_energy": "H 86%", "motion": "turns NH₃ groups"}, {"frequency_cm-1": 847, "symmetry": "A2", "relative_intensity": null, "raman_active": true, "kinetic_energy": "H 85%", "motion": "turns NH₃ groups"}, {"frequency_cm-1": 1346, "symmetry": "B1 (∥ a)", "relative_intensity": 1, "raman_active": true, "kinetic_energy": "H 84%, N 16%", "motion": "bends NH₃ groups"}, {"frequency_cm-1": 1379, "symmetry": "A1 (∥ c)", "relative_intensity": 38, "raman_active": true, "kinetic_energy": "H 86%", "motion": "bends NH₃ groups"}, {"frequency_cm-1": 1619, "symmetry": "A1 (∥ c)", "relative_intensity": 0, "raman_active": true, "kinetic_energy": "H 96%", "motion": "bends NH₃ groups"}, {"frequency_cm-1": 1626, "symmetry": "B2 (∥ b)", "relative_intensity": 14, "raman_active": true, "kinetic_energy": "H 96%", "motion": "bends NH₃ groups"}, {"frequency_cm-1": 1644, "symmetry": "B1 (∥ a)", "relative_intensity": 15, "raman_active": true, "kinetic_energy": "H 95%", "motion": "bends NH₃ groups"}, {"frequency_cm-1": 1706, "symmetry": "A2", "relative_intensity": null, "raman_active": true, "kinetic_energy": "H 96%", "motion": "bends NH₃ groups"}, {"frequency_cm-1": 3342, "symmetry": "B1 (∥ a)", "relative_intensity": 29, "raman_active": true, "kinetic_energy": "H 97%", "motion": "stretches N–H symmetrically"}, {"frequency_cm-1": 3356, "symmetry": "A1 (∥ c)", "relative_intensity": 39, "raman_active": true, "kinetic_energy": "H 96%", "motion": "stretches N–H"}, {"frequency_cm-1": 3424, "symmetry": "A1 (∥ c)", "relative_intensity": 11, "raman_active": true, "kinetic_energy": "H 93%", "motion": "stretches N–H"}, {"frequency_cm-1": 3446, "symmetry": "B1 (∥ a)", "relative_intensity": 58, "raman_active": true, "kinetic_energy": "H 93%", "motion": "stretches N–H antisymmetrically"}, {"frequency_cm-1": 3452, "symmetry": "B2 (∥ b)", "relative_intensity": 100, "raman_active": true, "kinetic_energy": "H 92%", "motion": "stretches N–H antisymmetrically"}, {"frequency_cm-1": 3458, "symmetry": "A2", "relative_intensity": null, "raman_active": true, "kinetic_energy": "H 92%", "motion": "stretches N–H antisymmetrically"}]}}, "ground_state": {"method": "r²SCAN+rVV10", "program": "dft", "energy_above_hull_meV_per_atom": 0, "magnetic_order": "none"}, "notes_on_the_results": {"notes": ["No line or strength counts as a value, since the structure is unstable.", "The Born charges, as means over directions and each element's atoms, are 3.13 for Ga, −0.85 for N, 0.40 for H and −1.16 for F. A line's dipole needn't follow from the mean Born charges, since their principal values run from −2.05 to −0.68 for F.", "An imaginary frequency means that in r²SCAN+rVV10 the crystal would distort along that vibration. Moving the atoms along the vibration at 57i cm⁻¹ would lower the space group to Pc."]}, "run_times": {"this_property": ["r²SCAN+rVV10 finite-difference Γ-point phonons with their ground state (16 atoms, 72 k-points): 55 s on 16 vCPUs (AMD EPYC).", "r²SCAN DFPT permittivity and Born charges with their ground state (16 atoms, 72 k-points, further k-points of its own for the field's response): 9 s on 16 vCPUs (AMD EPYC).", "Together these used 17 vCPU-minutes."]}}